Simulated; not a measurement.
{"formula": "Al2O3", "space_group": "Pbcn", "property": "point defect", "of": {"defect": "Dy on Al's site"}, "method": {"name": "r²SCAN supercell at one k-point, searched from several starting structures in PBEsol, corrected for its size, and set against HSE06's band edges, with the 4f electrons of Dy held in the core, as many as Dy³⁺ has", "program": "VASP 6.6.1, with our DFT code for the band edges and the permittivity, and pydefect 0.10.1 for the correction", "known_error": "This sort of defect wasn't checked systematically, but donors' levels deeper than 0.1 eV were 0.4 eV from measured ones on average, and anion vacancies' 0.6 eV; any level at which the 4f shell of Dy gains or loses an electron is missing, and so is any charge that needs one, and localised holes were up to 0.8 eV too deep; formation energies were 0.5 eV off for Schottky and Frenkel pairs, nearly all in halides, and a like calculation of neutral oxygen vacancies was 0.8 eV off."}, "notes": ["Charges from +2 to −2 were calculated, in a supercell of 80 atoms whose images lie 9.6 Å apart. There, at one mean-value k-point, away from Γ, VASP relaxed 18 defect structures with PBEsol, and then, with r²SCAN, the best at each charge that the defect held. A relaxation stops, often at its first step in the second functional, once it is predicted to gain under 4 meV more in the first or 8 meV in the second, and that gain is counted. One that runs out of steps may have up to 50 meV left. The size correction (after Kumagai and Oba) uses a static permittivity of 9.9 to 13.8 by axis.", "The 4f electrons of Dy are held in the core, so any band edge, level or trapping that they would bring is left out.", "O₂ is taken as no richer than at 1000 K and 1 bar, and all else is at 0 K.", "An electron that might trap itself beside it wasn't sought. Only the nearest neighbours are listed, so longer bonds may be left out. HSE06 often makes so wide a gap too narrow, by a few tenths of an eV or, in the widest, by over 2 eV, so levels may lie further from one edge or both than is given, and one just inside the true gap may be missed. The edges' error also passes into the formation energies of charged states, and of those with a shallow or localised carrier.", "The remaining notes are on the crystal's structure and ground state.", "The gap in r²SCAN is typically 20 to 30% too narrow, by our tests."], "caution": "Some of these results are doubtful; see the notes after them.", "structure": {"cell": {"a": 7.018, "b": 4.798, "c": 4.939}, "sites": [["Al", "8d", 0.1093, 0.2479, 0.031], ["O", "4c", 0, 0.9501, 0.25], ["O", "8d", 0.1541, 0.393, 0.3981]], "relaxed_in": "r²SCAN", "starting_structure": "a calculated one from the Materials Project"}, "values": {"host_band_gap_eV": 7.49, "stable_charges": [1, 0], "transition_levels": [{"charges": "+1/0", "above_valence_band_eV": 1.33, "below_conduction_band_eV": 6.16, "kind": "hole localised at the defect"}], "formation_energy_with_fermi_level_at_valence_band_top_eV": {"+1": 1.68, "0": 3.01}, "formation_energy_with_fermi_level_in_mid_gap_eV": 3.01, "growth_for_these_energies": {"favours_the_defect": "most", "chemical_potentials_from_elements_at_0_K_eV": {"Dy": -2.6, "Al": 0.0}, "in_equilibrium_with": ["solid Dy₃Al₅O₁₂ from the Materials Project"]}, "unpaired_electrons_outside_4f_shells": {"+1": 1, "0": 0}, "capture_of_a_carrier": {"charge_before": 1, "captures": "electron", "zero_phonon_line_eV": 6.16, "relaxation_energy_eV": 1.59, "mean_phonon_energy_meV": 76, "huang_rhys_factor": 21.0, "classical_barrier_to_nonradiative_capture_eV": 3.27, "emission_peak_if_radiative_eV": 4.56, "emission_width_at_300_K_eV": 0.86}}, "ground_state": {"method": "r²SCAN", "program": "our DFT code", "energy_above_hull_meV_per_atom": 101, "magnetic_order": "none"}, "notes_on_the_results": {"notes": ["Aligned by the mean electrostatic potential, HSE06's valence-band top lies 0.89 eV below r²SCAN's, and its conduction-band bottom 0.02 eV above r²SCAN's, whose gap is 6.57 eV with the supercell's settings. Unless it is said below, a deep level stays put while those edges move, so its depth changes by that edge's shift.", "At the level (+1/0) the hole is localised on a pair of O that were 2.49 Å apart. Its energy is taken from the orbital that it empties, in the distorted cell with that orbital filled, since r²SCAN would spread it out, and moves with the valence-band top from r²SCAN to HSE06.", "At a charge of 0, it has 6 O at 2.09 to 2.37 Å, where Al had 6 O at 1.85 to 2.01 Å, and lies 0.3 Å off the site. At a charge of +1 the defect has the localised hole. It is shared by two O, which close from 2.49 to 2.26 Å and hold 52% and 28% of its orbital.", "At a charge of +1 the defect can capture an electron from the conduction-band bottom, which frees 6.16 eV. The atoms then move, by 1.7 amu^½ Å in mass-weighted distance, and give 1.59 eV to phonons, so the emission peaks at 4.56 eV. Of that relaxation, 0.48 eV is the correction for the cell's size, mostly for the ions' polarisation beyond it. The motion and its forces are only those within the cell. By the forces that set off that motion, the phonons' mean energy is 76 meV, and so the Huang–Rhys factor is 21. That makes the band 0.82 eV wide at half its height in the cold, and 0.86 eV at 300 K. The two states' parabolas cross 3.3 eV up, which is the classical barrier to capture without light. Any error in HSE06's gap passes into these energies. Stiff modes rule the phonons' mean energy, so the Huang–Rhys factor is a lower bound. This isn't the light of a transition within Dy's own d or f shells, which wasn't calculated. In our tests in GaN, this method's emission peaks were 0.15 to 0.9 eV too low.", "By this method a hole also traps itself in the perfect crystal, by 1.03 eV, so no more than the rest of its depth binds it to the defect.", "With the Fermi level at the valence-band top, the formation energy is 3.04 eV at a charge of +2. By these runs that charge is never stable, and in a larger cell the defect may not keep it.", "The remaining notes are on the crystal's structure and ground state.", "The crystal lies 101 meV per atom above another structure of this formula, a measured one (COD 2300448) in space group R-3c."]}, "run_times": {"this_property": ["Our DFT code, r²SCAN single point (20 atoms, 72 k-points): 9 s on 4 vCPUs (Intel Xeon Platinum 8375C).", "Our DFT code, HSE06 single point (20 atoms, 32 k-points): 9 s on 16 vCPUs (AMD EPYC).", "Our DFT code, r²SCAN single point with band energies (20 atoms, 96 k-points, bands at 4 k-points): 6 s on 16 vCPUs (AMD EPYC).", "Our DFT code, r²SCAN DFPT Γ-point phonons, permittivity and Born charges with their ground state (20 atoms, 72 k-points, further k-points of its own for the field's response): 20 s on 16 vCPUs (AMD EPYC).", "pydefect, finite-size charge corrections, 25 runs: 3 to 4 s each on 4 vCPUs (AMD EPYC), summing to 76 s.", "Its runs, timed or not, include those on the perfect crystal, and any on an element, but not those behind its hull of competing phases."]}}